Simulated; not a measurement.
{"formula": "BaYAuTe2Se", "space_group": "Cmcm", "property": "Seebeck coefficient against doping and temperature", "of": {"carriers": "electrons"}, "method": {"name": "Boltzmann equation at a constant relaxation time, on HSE06's bands with spin–orbit coupling, as our own script fitted them to its levels and r²SCAN's", "program": "The DFT code and BoltzTraP2 26.3.1", "known_error": "In our tests on 16 doped crystals with gaps under 1 eV in r²SCAN, it missed 66 measured coefficients by 20 μV/K in the median, and nine in ten by under 70. Our checks add no k-points between the lines that a note describes, so a value can occasionally be off by several times what they show, above all where many bands cross near an edge, as in a supercell."}, "notes": ["Each mass is that of one parabolic band with as many electrons and the same conductivity or Seebeck coefficient.", "The values without an axis are for grains of all orientations side by side.", "While one sign of carrier conducts, the coefficient depends on how the relaxation time changes with energy, and not on its length. The second set of values has scattering in proportion to the density of states, which in doped crystals missed measurements by more, nearly always falling short, and sometimes had the wrong sign.", "Doping only moves the Fermi level in the static crystal's bands, which is crude at 10²¹ per cm³. Phonon drag and polarons are left out, and whether the crystal can be so doped or so heated isn't calculated.", "The remaining notes are on the crystal's structure and ground state.", "Without spin–orbit coupling, a narrow gap in r²SCAN+rVV10 of a compound of Sb, Te, Hg or Tl can be too wide as well as too narrow.", "With spin–orbit coupling a gap in r²SCAN+rVV10 is usually too narrow, so it needn't be nearer the real one than the gap without."], "values": {"net_doping_per_cm3": [1e+18, 1e+19, 1e+20, 1e+21], "seebeck_coefficient_microvolt_per_K": {"300 K": [-437, -245, -90, -27], "600 K": [-534, -338, -160, -53], "900 K": [-593, -398, -211, -75]}, "seebeck_coefficient_with_scattering_by_density_of_states_microvolt_per_K": {"300 K": [-389, -199, -55, -16], "600 K": [-476, -281, -105, -27], "900 K": [-526, -332, -147, -40]}, "seebeck_coefficient_by_axis_microvolt_per_K": {"a": {"300 K": [-441, -248, -94, -31], "600 K": [-542, -346, -168, -60], "900 K": [-606, -410, -224, -85]}, "b": {"300 K": [-440, -247, -90, -11], "600 K": [-531, -334, -152, -26], "900 K": [-578, -383, -192, -42]}, "c": {"300 K": [-426, -234, -77, -22], "600 K": [-515, -318, -139, -41], "900 K": [-569, -373, -187, -59]}}, "conductivity_over_relaxation_time_1e18_per_ohm_m_s": {"300 K": [0.048, 0.47, 4.6, 36], "600 K": [0.046, 0.46, 4.5, 36], "900 K": [0.044, 0.44, 4.2, 35]}, "conductivity_over_relaxation_time_by_axis_1e18_per_ohm_m_s": {"a": {"300 K": [0.08, 0.8, 8.1, 78], "600 K": [0.08, 0.8, 8.1, 78], "900 K": [0.08, 0.8, 8.0, 76]}, "b": {"300 K": [0.031, 0.31, 3.1, 16], "600 K": [0.03, 0.3, 2.9, 15], "900 K": [0.028, 0.27, 2.6, 15]}, "c": {"300 K": [0.032, 0.32, 2.7, 14], "600 K": [0.028, 0.27, 2.4, 14], "900 K": [0.024, 0.23, 2.1, 13]}}, "undoped_seebeck_coefficient_microvolt_per_K": {"600 K": 172, "900 K": 68}, "undoped_seebeck_coefficient_with_scattering_by_density_of_states_microvolt_per_K": {"600 K": 514, "900 K": 277}, "undoped_seebeck_coefficient_by_axis_microvolt_per_K": {"a": {"600 K": 144, "900 K": -8}, "b": {"600 K": 284, "900 K": 210}, "c": {"600 K": 110, "900 K": 112}}, "undoped_conductivity_over_relaxation_time_1e18_per_ohm_m_s": {"600 K": 3.3e-05, "900 K": 0.0028}, "undoped_conductivity_over_relaxation_time_by_axis_1e18_per_ohm_m_s": {"a": {"600 K": 5.7e-05, "900 K": 0.0047}, "b": {"600 K": 2.4e-05, "900 K": 0.0021}, "c": {"600 K": 1.9e-05, "900 K": 0.0015}}, "undoped_carriers_of_each_sign_per_cm3": {"600 K": 300000000000000.0, "900 K": 2.8e+16}, "fermi_level_above_the_conduction_band_bottom_eV": {"300 K": [-0.07, 0.0, 0.11, 0.43], "600 K": [-0.19, -0.07, 0.09, 0.42], "900 K": [-0.34, -0.16, 0.05, 0.41]}, "conductivity_mass_in_electron_masses": {"300 K": [0.59, 0.59, 0.61, 0.78], "600 K": [0.61, 0.62, 0.63, 0.79], "900 K": [0.64, 0.65, 0.66, 0.81]}, "seebeck_mass_in_electron_masses": {"300 K": [0.65, 0.65, 0.68, 0.91], "600 K": [0.69, 0.69, 0.72, 0.89], "900 K": [0.73, 0.73, 0.76, 0.87]}, "highest_power_factor_over_relaxation_time_1e10_W_per_m_K2_s": {"300 K": 3.8, "600 K": 12, "900 K": 23}, "doping_at_that_power_factor_per_cm3": {"300 K": 6e+19, "600 K": 3e+20, "900 K": 4e+20}, "seebeck_coefficient_at_that_power_factor_microvolt_per_K": {"300 K": -121, "600 K": -98, "900 K": -122}, "with_a_coefficient_of_at_least_100_microvolt_per_K": {"highest_power_factor_over_relaxation_time_1e10_W_per_m_K2_s": {"600 K": 12}, "doping_at_that_power_factor_per_cm3": {"600 K": 3e+20}, "seebeck_coefficient_at_that_power_factor_microvolt_per_K": {"600 K": -101}}, "gap_of_these_bands_eV": 1.18}, "structure": {"cell": {"a": 4.404, "b": 14.758, "c": 10.931}, "sites": [["Ba", "4c", 0, 0.2613, 0.25], ["Y", "4a", 0, 0, 0], ["Au", "4c", 0, 0.5304, 0.25], ["Te", "8f", 0, 0.3569, 0.5513], ["Se", "4c", 0, 0.9268, 0.25]], "relaxed_in": "r²SCAN+rVV10", "starting_structure": "a calculated one from the Open Quantum Materials Database"}, "ground_state": {"method": "r²SCAN+rVV10", "program": "dft", "energy_above_hull_meV_per_atom": 39, "magnetic_order": "none"}, "notes_on_the_results": {"notes": ["The bands are r²SCAN's, corrected by a fit to HSE06's own levels at 36 k-points. Near the edges the fit misses a point that is left out of it by about 2 meV, on average.", "The bands have a gap of 1.18 eV, against a gap of 0.88 eV in r²SCAN with spin–orbit coupling.", "Within 0.3 eV of their bottom, the conduction bands have minima at the zone-boundary point k = (0, 1, 0) (one valley). Here k is in the reciprocal axes of the conventional cell. Valleys with a barrier of under 15 meV between them count as one. Where two bands cross, the interpolation can make the crossing look like a valley.", "The sums count the calculated bands' states within 1.2 eV of the band edges, with BoltzTraP2's limit on the Fermi function's argument (fd._FD_XMAX) set to 60. For the second set, our script finds the mean squared velocity at each energy in bins of 0.005 meV, on up to eight randomly shifted k-meshes.", "BoltzTraP2 interpolated the bands from 354 k-points that symmetry leaves distinct, and misses further points near the edges by about 1 meV. The crystal's lattice planes lie up to 10.9 Å apart, so each k-point near a band edge was put on a line of 12 across the zone, at right angles to those planes. As a check, the sums were repeated with lines of half as many, and with a Fourier series that is smoother from one line to the next, each time with other random shifts. That changes the given tables of Seebeck coefficients and conductivities by 2% or less, with a coefficient's size taken as at least 86 μV/K and at most 500.", "The undoped values hang on the gap, and the coefficient above all on the assumption that electrons and holes have the same relaxation time. At 600 and 900 K they hold only for a perfect crystal, since a real one's defects can outnumber so few carriers. At 300 K so few carriers cross the gap that they aren't given.", "The highest power factor is sought among the dopings of 10¹⁷ to 10²¹ per cm³ that give the coefficient the carriers' own sign, and leave the Fermi level within 0.5 eV of the gap. At 600 K its coefficient is under 100 μV/K in size, so the carriers' own conduction of heat would leave a poor thermoelectric."]}, "run_times": {"this_property": ["r²SCAN single point, 2 runs (12 atoms): 13 s (45 k-points) and 21 s (120 k-points) on 4 vCPUs (AMD EPYC).", "r²SCAN single point with band energies (12 atoms, 80 k-points, bands at 71 k-points): 14 s on 16 vCPUs (AMD EPYC).", "r²SCAN single point with band energies (12 atoms, 80 k-points, bands at 15 k-points): 20 s on 4 vCPUs (AMD EPYC).", "r²SCAN+SOC single point with band energies, 7 runs (12 atoms, 81 k-points): from 19 s (bands at 6 k-points) to 69 s (bands at 82 k-points) on 16 vCPUs (Intel Xeon), summing to 4.1 min.", "Gaussian-process model of a hybrid's correction to the bands, 3 runs: 1 to 2 s each on 4 vCPUs, summing to 4 s.", "HSE06+SOC single point with band energies, 3 runs (12 atoms, 12 k-points, light settings): from 60 s (bands at 9 k-points) to 1.7 min (bands at 12 k-points) on 32 vCPUs (Intel Xeon), summing to 4.3 min.", "r²SCAN+SOC single point with band energies, 3 runs (12 atoms, 81 k-points, bands at 65 k-points): 1.9 to 2.1 min each on 16 vCPUs (Intel Xeon), summing to 6.0 min.", "BoltzTraP2, band interpolation and Boltzmann transport, 3 runs (12 atoms, 8 bands): from 11 s (354 irreducible k-points) to 15 s (271 irreducible k-points) on 4 vCPUs (AMD EPYC), summing to 40 s.", "BoltzTraP2, band interpolation and search for valleys (12 atoms, 8 bands, 165 irreducible k-points): 6 s on 4 vCPUs (AMD EPYC).", "Together these used 5.2 vCPU-hours."]}}